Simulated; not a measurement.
{"formula": "MgIn2", "space_group": "Cmcm", "property": "electric field gradients and quadrupole couplings", "method": {"name": "r²SCAN", "program": "dft", "known_error": "In our tests on 74 crystals, 83 quadrupole couplings of various elements lay typically 10% from the measured ones, and within 25% four times in five, though small ones can be far off."}, "notes": ["The gradients are for atoms at rest. Vzz is the tensor's principal value of largest size. A coupling is the size of eQVzz/h, for the isotope's tabulated quadrupole moment Q (Stone, IAEA, INDC(NDS)-0833, 2021).", "Spin–orbit coupling is left out, which can move the gradients at and beside In. In our tests it moved some heavy elements' by next to nothing, and Bi's in Bi₂Se₃ by over half."], "caution": "Some of these results are doubtful; see the notes after them.", "values": {"sites": {"Mg": {"Vzz_1e21_V_per_m2": -0.55, "asymmetry": 0.15, "isotope": "25Mg", "quadrupole_coupling_size_MHz": 2.64, "highest_NQR_line_MHz": 0.789}, "In": {"Vzz_1e21_V_per_m2": -3.78, "asymmetry": 0.25, "Vzz_axis": "along a (along its bonds to In and Mg)", "isotope": "115In", "quadrupole_coupling_size_MHz": 70.5, "highest_NQR_line_MHz": 11.7}}}, "structure": {"cell": {"a": 9.39, "b": 5.571, "c": 5.606}, "sites": [["Mg", "4c", 0, 0.2289, 0.25], ["In", "8g", 0.1677, 0.7313, 0.25]], "relaxed_in": "r²SCAN", "starting_structure": "a calculated one from the Materials Project"}, "ground_state": {"method": "r²SCAN", "program": "dft", "energy_above_hull_meV_per_atom": 55, "magnetic_order": "none"}, "notes_on_the_results": {"notes": ["At In, a coarser mesh of k-points changes the gradient by 6%.", "By Löwdin's projections, In's p orbital along the axis of Vzz holds 0.82 electrons, and the two across it 0.72 each on average. These counts move charge from anions to cations, so they compare only between sites with like neighbours, and to about 0.03 electron. In our tests an imbalance of under 0.2 electron followed the gradient poorly.", "At Mg, a coarser mesh of k-points may change the gradient by up to a quarter, or by 0.04 × 10²¹ V/m² where it is small.", "The remaining notes are on the crystal's structure and ground state.", "Another structure of this formula, one built by analogy with a form of MgAl₂, in space group I4_1/amd, lies 36 meV per atom below the crystal."]}, "run_times": {"this_property": ["r²SCAN single point with electric field gradients, 2 runs (6 atoms): 9 s (1,440 k-points) and 10 s (2,700 k-points) on 16 vCPUs (Intel Xeon).", "r²SCAN single point (6 atoms, 640 k-points): 15 s on 16 vCPUs (Intel Xeon).", "Together these used 9.1 vCPU-minutes."]}}